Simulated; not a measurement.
{"formula": "La2Ni2Ge", "space_group": "C2/c", "property": "optical response and colour of a metal", "method": {"name": "r²SCAN", "program": "dft", "known_error": "In our tests on 21 metals, its reflectance near 633 nm missed the measured one by 4 percentage points in the median, but by 19 to 28 in copper, TiN and AuAl₂, and in an earlier test by 38 in VN."}, "notes": ["The spectrum is that of independent particles, without local fields or spin–orbit coupling. The free electrons' damping isn't calculated, but taken as 0.1 eV. The transitions between bands are smeared by 0.1 eV, and their lifetimes, which would smooth peaks and dips, are left out.", "A reflectance is a flat surface's at normal incidence, and the colour is that of its mirror reflection in daylight. They and ε are means over polarisations. The film is free-standing and has that mean ε, and the sunlight is AM1.5G. The sphere is far smaller than the wavelength, and a value for a range is a mean over photon energy.", "r²SCAN misplaces the f levels of La, so the transitions from or to them are unreliable.", "The lowest plasmon is taken as the first energy at which ε₁ rises through zero with an ε₂ under 2, or under 5 if that zero is sharp. The strongest peak of energy loss can lie far higher. Over 8 eV ε₁ often grazes zero, so the plasmon can be many eV wide, and another zero could have counted. Its energy hasn't been tested against measurement."], "structure": {"cell": {"a": 9.475, "b": 5.498, "c": 8.064, "beta": 106.05}, "sites": [["La", "8f", 0.1467, 0.1536, 0.1494], ["Ni", "8f", 0.1321, 0.3703, 0.4976], ["Ge", "4e", 0, 0.6536, 0.25]], "relaxed_in": "r²SCAN", "starting_structure": "a calculated one from the Alexandria database"}, "values": {"unscreened_plasma_energy_of_free_electrons_eV": 1.81, "least_unscreened_plasma_energy_over_polarisations_eV": 1.43, "polarisation_of_plasmon_and_onset": "in the direction in which the crystal conducts best", "lowest_plasmon_eV": 13.05, "interband_onset_eV": null, "reflectance_percent": {"450 nm": 55, "550 nm": 52, "633 nm": 53, "650 nm": 53}, "permittivity_at_633_nm": {"ε1": 4.3, "ε2": 23}, "interband_ε2": {"0.5 eV": 55, "0.75 eV": 49, "1 eV": 39, "1.25 eV": 32, "1.5 eV": 28, "2 eV": 23, "3 eV": 16, "5 eV": 8.2}, "colour_CIELAB": {"L*": 78, "a*": 1, "b*": -2, "C*": 2}, "sunlight_absorbed_by_an_opaque_piece_percent": 44, "daylight_through_a_10_nm_film_percent": 20, "width_of_hyperbolic_range_eV": 0.0, "absorption_of_a_small_sphere_in_water_um2_per_um3": {"400 to 700 nm": 12, "700 to 1350 nm": 4.5}, "mean_interband_ε2_from_800_to_2500_nm": 40}, "ground_state": {"method": "r²SCAN", "program": "dft", "energy_above_hull_meV_per_atom": 59, "magnetic_order": "none"}, "notes_on_the_results": {"notes": ["The free electrons' plasma energy is 1.81 eV (2.3 at 7° from c, 1.6 nearly perpendicular to the bc plane and 1.4 along b). The plasmon is given for light polarised in the direction in which the crystal conducts best. That polarisation's ε₁ first rises through zero at 0.35 eV, but with an ε₂ of 71 that is too damped to count as a plasmon. The lowest zero that is sharp, or has little loss, is the plasmon at 13.05 eV.", "For light polarised in the direction in which the crystal conducts best, the ε₂ of the transitions between bands is already over 1 at 0.3 eV, the lowest energy that is looked at, so no onset is given. A clear window, in which it stays under 1 just above the plasmon, is looked for only where the plasmon lies under 5 eV.", "At 633 nm, depending on the polarisation, the reflectance runs from 50 to 55%, a contrast of 5 points.", "The absorption of a small sphere of it in water has no strong, clear peak between 0.5 and 5 eV, but rises to 66 μm² per μm³ by 5 eV. The sphere's plasmon needs ε₁ near −3.5 and a small ε₂.", "From 1.04 eV to 1.64 eV, ε₁ is negative for one polarisation and positive for another, and that is the widest of several such stretches. But to count as hyperbolic it has to be larger in size than ε₂ in both, and no such range is 0.05 eV wide. Within that stretch it comes nearest at 1.20 eV, where ε is −4.2 + 33i at 3° from c and 13 + 32i nearly perpendicular to the bc plane."]}, "run_times": {"this_property": ["r²SCAN single point with independent-particle optics (10 atoms, 300 k-points, 150-point k-mesh for the optics, 200 bands, k·p interpolation between the k-points): 2.6 min on 16 vCPUs (Intel Xeon)."]}}